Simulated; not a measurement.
{"formula": "Ti2SbS6", "space_group": "C2/m", "property": "orbital make-up of the electronic states", "method": {"name": "r²SCAN+rVV10, with Löwdin's projections of the states", "program": "our DFT code", "known_error": "In our tests on 61 crystals, our DFT code and VASP agreed within 0.05 eV on a centre and 1 point on a share nine times in ten, but another choice of orbitals often changes a share by 10 to 60% of itself, and typically moves a centre by 0.1 eV, or by 0.3 for an early metal's d and 0.7 for a metal's p."}, "notes": ["Our DFT code projects the states on free atoms' orbitals, made orthogonal by Löwdin's method, and our own script averages over energy, so counts and shares are approximate.", "A shell's centre is the mean energy of the middle 80% of its filled states, over all its element's atoms, and its marks are the means around their 10% and 90% points. Its count includes its share of the bonds, so a formally empty shell has one too.", "Energies are from the Fermi level, and states are counted down to −17 eV. A shell may have gaps between its marks, so its centre is a mean and needn't be a level. Weight in a distant band can pull a mark far out, and the centre too.", "Densities of states are of both spins, and are converged to about 5%, except beside narrow peaks and in dips. Those at the Fermi level are averaged over about 0.1 eV, so beside a steep edge they take in its tail.", "The rest of the states lies in shells that aren't named, such as most elements' outer s, or in no orbital, as between the atoms. Most metals' empty p shells aren't projected on, so their neighbours' counts and shares take in part of that weight.", "These states are calculated without spin–orbit coupling, which would split Sb 5p."], "values": {"filled_shells": {"Ti 3d": {"electrons_per_atom": 2.6, "centre_eV": -3.27, "lower_mark_eV": null, "upper_mark_eV": -1.1}, "Sb 5s": {"electrons_per_atom": 1.6, "centre_eV": -10.06, "lower_mark_eV": -15.2, "upper_mark_eV": -3.1}, "Sb 5p": {"electrons_per_atom": 2.4, "centre_eV": null, "lower_mark_eV": null, "upper_mark_eV": -3.2}, "S 3p": {"electrons_per_atom": 4.5, "centre_eV": -3.12, "lower_mark_eV": -5.3, "upper_mark_eV": -1.4}}, "states_at_the_fermi_level_per_eV_per_atom": 0.23, "mean_states_per_eV_per_atom_in_ranges_from_the_fermi_level": {"−1.5 to 0 eV": 0.3, "−0.3 to 0 eV": 0.2, "0 to 0.3 eV": 0.32, "0 to 1.5 eV": 0.52}, "shares_at_the_fermi_level_percent": {"Ti 3d": 47, "S 3p": 35, "Sb 5s": 14, "Sb 5p": 1, "the rest": 3}, "states_at_the_fermi_level_per_eV_per_atom_of_its_element": {"Ti 3d": 0.49, "Sb 5s": 0.29, "Sb 5p": 0.015, "S 3p": 0.12}}, "structure": {"cell": {"a": 15.763, "b": 3.486, "c": 7.182, "beta": 104.7}, "sites": [["Ti", "4i", 0.3262, 0, 0.6534], ["Sb", "2a", 0, 0, 0], ["S", "4i", 0.1677, 0, 0.1034], ["S", "4i", 0.1707, 0, 0.5824], ["S", "4i", 0.49, 0, 0.7353]], "relaxed_in": "r²SCAN+rVV10", "starting_structure": "a calculated one from the Alexandria database"}, "ground_state": {"method": "r²SCAN+rVV10", "program": "our DFT code", "energy_above_hull_meV_per_atom": 46, "magnetic_order": "none"}, "notes_on_the_results": {"notes": ["Part of Sb 5p lies far down, among the s bands, which pull its lower mark down to −13.6 eV, and can pull its centre too, which comes out at −6.74 eV, so neither is given as a value.", "Part of Ti 3d lies far down, among the s bands, which pull its lower mark down to −8.2 eV, so that isn't given as a value.", "Within 1.5 eV of the Fermi level the density of states, per eV and atom and averaged over about 0.1 eV, is highest (0.87) at the upper end of that range. Within 1.5 eV of the Fermi level it is lowest (0.087) at −0.65 eV."]}, "run_times": {"this_property": ["Our DFT code, r²SCAN+rVV10 single point with density of states (9 atoms, 605 k-points, 3,610-point k-mesh for the density of states): 52 s on 16 vCPUs (AMD EPYC)."]}}